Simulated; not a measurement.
{"formula": "FeCoNi2", "space_group": "P4/mmm", "property": "magnetic moments under pressure", "method": {"name": "r²SCAN, from cells of slightly less and more volume with the shape and atoms relaxed, at 0 K", "program": "dft", "known_error": "In our tests of r²SCAN on three strongly magnetic metals, the net moment's fall with pressure was within 12% of the measured one in two of them, but three times too small in YFe₂, and in 29 crystals whose d ln m/d ln V was 1 or more, another meta-GGA found no magnetic order in half, and typically differed by a factor of two in the rest."}, "notes": ["The remaining notes are on the crystal's structure and ground state.", "r²SCAN puts the magnetic metals Cr, Fe and Co too low in energy beside many of their compounds, so one that has been made can seem unstable, most of all where that element is among its competing phases.", "r²SCAN can give a metal moments that are too large, or that the real one lacks, and can choose the wrong order."], "structure": {"cell": {"a": 3.482, "c": 3.584}, "sites": [["Fe", "1a", 0, 0, 0], ["Co", "1c", 0.5, 0.5, 0], ["Ni", "2e", 0, 0.5, 0.5]], "relaxed_in": "r²SCAN", "starting_structure": "a calculated one from the Alexandria database"}, "values": {"log_moment_slope_with_log_volume": 0.54, "hydrostatic_bulk_modulus_GPa": 208}, "ground_state": {"method": "r²SCAN", "program": "dft", "energy_above_hull_meV_per_atom": 23, "magnetic_order": "ferromagnetic"}, "notes_on_the_results": {"notes": ["With 2% less and more volume (steps of 0.02 in ln V), and the shape and atoms relaxed, in the same magnetic order, the pressure changes by +4.36 and −3.98 GPa, which is a bulk modulus of 208 GPa. Each 1% of volume changes a by 0.34% and c by 0.32%.", "The integral of the spin density's size, which is 1.76 μB per atom, changes by −1.11% when squeezed and by +1.05% when stretched, so d ln m/d ln V is 0.54. The net moment changes by −0.055 and +0.051 μB per formula unit."]}, "run_times": {"this_property": ["r²SCAN relaxation in a fixed cell, 7 runs (4 atoms, 4,704 k-points, spin-polarised, 1 step): 12 to 16 s each on 16 vCPUs (AMD EPYC), summing to 98 s."]}}